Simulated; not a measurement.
{"formula": "SrZnCr(PO4)2", "space_group": "P-1", "property": "refractive index and optical absorption", "method": {"name": "r²SCAN+U by independent particles, moved to HSE06's gap, without excitons, local fields, phonons or spin–orbit coupling", "program": "dft", "known_error": "We have no test on magnets, and in our tests on 54 other crystals with direct gaps over 1.2 eV, it missed the refractive index measured below the gap by 3% on average."}, "notes": ["In a magnet one shift for all transitions is crude, and those within an ion's own shell, which colour many such crystals, are missing.", "The onsets share the error of HSE06's gap. In our tests on 44 magnetic insulators of 3d metals, HSE06 missed the measured gap, mostly an edge of absorption, by 0.7 eV on average, and was usually too wide.", "The remaining notes are on the crystal's structure and ground state.", "In our tests on oxides, the gap in r²SCAN with a U missed measured ones by 0.5 eV on average, and was about as often too wide as too narrow.", "r²SCAN+U can choose the wrong magnetic order, or give one to a crystal that really has none."], "values": {"refractive_index_at_long_wavelengths": 1.72, "electronic_permittivity": 2.97, "refractive_index_at_589_nm": 1.74, "refractive_index_at_589_nm_by_polarisation": {"at 29° from b": 1.73, "at 28° from c": 1.74, "at 40° from a": 1.76}, "birefringence_at_long_wavelengths": 0.028, "birefringence_at_589_nm": 0.03, "abbe_number": 54, "onset_of_direct_absorption_at_1_per_μm_eV": 3.81, "onset_above_band_gap_eV": 0.15, "onset_of_direct_absorption_at_10_per_μm_eV": 6.51, "direct_absorption_at_589_nm_per_μm": 0, "efficiency_of_an_ideal_solar_cell_0.5_μm_thick_by_direct_absorption_percent": 0.2}, "structure": {"cell": {"a": 5.584, "b": 6.712, "c": 9.273, "alpha": 109.19, "beta": 102.65, "gamma": 98.8}, "sites": [["Sr", "2i", 0.2447, 0.2029, 0.4434], ["Zn", "2i", 0.5043, 0.4006, 0.1383], ["Cr", "2i", 0.1325, 0.8477, 0.0424], ["P", "2i", 0.1104, 0.5809, 0.2667], ["P", "2i", 0.3389, 0.0215, 0.794], ["O", "2i", 0.1195, 0.9254, 0.847], ["O", "2i", 0.1403, 0.415, 0.1096], ["O", "2i", 0.1555, 0.8039, 0.2534], ["O", "2i", 0.1559, 0.4781, 0.7128], ["O", "2i", 0.2444, 0.991, 0.6209], ["O", "2i", 0.3135, 0.5673, 0.4006], ["O", "2i", 0.4468, 0.1024, 0.1798], ["O", "2i", 0.4561, 0.2649, 0.9046]], "relaxed_in": "r²SCAN+U (U = 1 eV on Cr)", "starting_structure": "a calculated one from the Materials Project"}, "ground_state": {"method": "r²SCAN+U", "program": "dft", "energy_above_hull_meV_per_atom": 37, "magnetic_order": "antiferromagnetic"}, "notes_on_the_results": {"notes": ["Every transition is moved up by 1.26 eV, which makes the least direct gap 3.69 eV, as in HSE06. The band gap in HSE06 is 3.66 eV, and without phonons nothing is absorbed between the two.", "The transition across r²SCAN+U's least direct gap, at Γ, is forbidden or nearly so: its Kane energy 2|p|²/m is under 0.01 eV. No transition at that point up to 3.0 eV higher has a mean Kane energy of 1 eV.", "Some polarisation reaches 1 per μm at 3.79 eV, and each has done so by 5.14 eV. But they don't all reach it at once until 5.98 eV.", "Up to 11 eV, the mean ε₂, smoothed, has peaks of 0.28 at 5.6 eV and 1.9 at 9.2 eV."]}, "run_times": {"this_property": ["HSE06 single point with band energies (26 atoms, 36 k-points, bands at 8 k-points, spin-polarised): 3.1 min on 16 vCPUs (AMD EPYC).", "r²SCAN+U single point with independent-particle optics, 2 runs (26 atoms, 140 k-points, spin-polarised): 2.6 min (1 k-point for the optics, 56 empty bands) and 20 min (91 empty bands) on 16 vCPUs (AMD EPYC).", "Together these used 6.8 vCPU-hours."]}}